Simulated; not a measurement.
{"formula": "SrCaMn2O6", "space_group": "Pmc2_1", "property": "a calculation that gave no result", "of": {"calculation": "magnetocrystalline anisotropy", "settings": {"functional": "r2SCAN", "self-consistent": false}}, "method": {"name": "magnetocrystalline anisotropy, for the crystal as relaxed in r²SCAN+U (U = 1.7 eV on Mn)", "program": "dft"}, "notes": ["The remaining notes are on the crystal's structure and ground state.", "In our tests on oxides, the gap in r²SCAN with a U missed measured ones by 0.5 eV on average, and was about as often too wide as too narrow.", "r²SCAN+U can choose the wrong magnetic order, or give one to a crystal that really has none."], "structure": {"cell": {"a": 7.527, "b": 5.333, "c": 5.313}, "sites": [["Sr", "2a", 0, 0.2468, 0], ["Ca", "2b", 0.5, 0.2517, 0.0373], ["Mn", "4c", 0.2546, 0.2489, 0.5149], ["O", "2a", 0, 0.2899, 0.5135], ["O", "2b", 0.5, 0.1909, 0.5048], ["O", "4c", 0.2327, 0.0239, 0.2395], ["O", "4c", 0.2841, 0.4753, 0.7881]], "relaxed_in": "r²SCAN+U (U = 1.7 eV on Mn)", "starting_structure": "a calculated one from the Materials Project"}, "ground_state": {"method": "r²SCAN+U", "program": "dft", "energy_above_hull_meV_per_atom": 40, "magnetic_order": "antiferromagnetic"}, "notes_on_the_results": {"notes": ["The anisotropy is not settled, since the spins' response to spin–orbit coupling comes out unstable. An unstable response may be the method's fault, or the calculated collinear order may be no minimum."]}, "run_times": {"this_calculation": ["r²SCAN single point with force-theorem magnetic anisotropy, stopped by an error, 3 runs (20 atoms, 54 k-points, spin-polarised): 41 to 83 s each on 16 vCPUs (AMD EPYC), summing to 3.1 min."]}}